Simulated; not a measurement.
{"formula": "Nb3Rh2Au", "space_group": "P4/mmm", "property": "orbital make-up of the electronic states", "method": {"name": "r²SCAN, with Löwdin's projections of the states", "program": "our DFT code", "known_error": "In our tests on 61 crystals, our DFT code and VASP agreed within 0.05 eV on a centre and 1 point on a share nine times in ten, but another choice of orbitals often changes a share by 10 to 60% of itself, and typically moves a centre by 0.1 eV, or by 0.3 for an early metal's d and 0.7 for a metal's p."}, "notes": ["Our DFT code projects the states on free atoms' orbitals, made orthogonal by Löwdin's method, and our own script averages over energy, so counts and shares are approximate.", "A shell's centre is the mean energy of the middle 80% of its filled states, over all its element's atoms, and its marks are the means around their 10% and 90% points. Its count includes its share of the bonds, so a formally empty shell has one too.", "Energies are from the Fermi level, and states are counted down to −12 eV, or −17 for Nb 4d. A shell may have gaps between its marks, so its centre is a mean and needn't be a level. Weight in a distant band can pull a mark far out, and the centre too.", "Densities of states are of both spins, and are converged to about 5%, except beside narrow peaks and in dips. Those at the Fermi level are averaged over about 0.1 eV, so beside a steep edge they take in its tail.", "The rest of the states lies in shells that aren't named, such as most elements' outer s, or in no orbital, as between the atoms. Most metals' empty p shells aren't projected on, so their neighbours' counts and shares take in part of that weight.", "These states are calculated without spin–orbit coupling, which would split Au 5d."], "values": {"filled_shells": {"Nb 4d": {"electrons_per_atom": 4.2, "centre_eV": -2.33, "lower_mark_eV": -5.1, "upper_mark_eV": -0.4}, "Rh 4d": {"electrons_per_atom": 8.2, "centre_eV": -3.02, "lower_mark_eV": -4.6, "upper_mark_eV": -1.1}, "Au 5d": {"electrons_per_atom": 9.5, "centre_eV": -5.35, "lower_mark_eV": -6.7, "upper_mark_eV": -3.3}}, "states_at_the_fermi_level_per_eV_per_atom": 0.85, "mean_states_per_eV_per_atom_in_ranges_from_the_fermi_level": {"−1.5 to 0 eV": 0.98, "−0.3 to 0 eV": 0.81, "0 to 0.3 eV": 0.83, "0 to 1.5 eV": 0.71}, "shares_at_the_fermi_level_percent": {"Nb 4d": 69, "Rh 4d": 15, "Au 5d": 3, "the rest": 13}, "states_at_the_fermi_level_per_eV_per_atom_of_its_element": {"Nb 4d": 1.17, "Rh 4d": 0.38, "Au 5d": 0.14}}, "structure": {"cell": {"a": 2.841, "c": 12.042}, "sites": [["Nb", "1a", 0, 0, 0], ["Nb", "2g", 0, 0, 0.3193], ["Rh", "2h", 0.5, 0.5, 0.1619], ["Au", "1d", 0.5, 0.5, 0.5]], "relaxed_in": "r²SCAN", "starting_structure": "a calculated one from the Alexandria database"}, "ground_state": {"method": "r²SCAN", "program": "our DFT code", "energy_above_hull_meV_per_atom": 13, "magnetic_order": "none"}, "notes_on_the_results": {"notes": ["Within 1.5 eV of the Fermi level the density of states, per eV and atom and averaged over about 0.1 eV, is highest (1.20) at −0.85 eV. Within 1.5 eV of the Fermi level it is lowest (0.44) at +0.55 eV."]}, "run_times": {"this_property": ["Our DFT code, r²SCAN single point with density of states (6 atoms, 432 k-points, 3,174-point k-mesh for the density of states): 37 s on 4 vCPUs (AMD EPYC)."]}}